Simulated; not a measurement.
{"formula": "Na9O2Br3", "space_group": "P-3m1", "property": "refractive index and optical absorption", "method": {"name": "r²SCAN by independent particles, moved to HSE06's gap, without excitons, local fields, phonons or spin–orbit coupling", "program": "dft", "known_error": "In our tests on 54 crystals with direct gaps over 1.2 eV, it missed the refractive index measured below the gap by 3% on average, while Abbe numbers were about a quarter too high, and absorption near the edge was often only half the measured."}, "values": {"refractive_index_at_long_wavelengths": 2.21, "electronic_permittivity": 4.88, "refractive_index_at_589_nm": 1.55, "refractive_index_at_589_nm_by_polarisation": {"across c": 1.28, "along c": 2.12}, "birefringence_at_long_wavelengths": 0.042, "birefringence_at_589_nm": 0.842, "abbe_number": null, "onset_of_direct_absorption_at_1_per_μm_eV": 1.53, "onset_above_band_gap_eV": 0.55, "onset_of_direct_absorption_at_10_per_μm_eV": 1.6, "direct_absorption_at_589_nm_per_μm": 31, "efficiency_of_an_ideal_solar_cell_0.5_μm_thick_by_direct_absorption_percent": 17.4}, "structure": {"cell": {"a": 6.589, "c": 8.126}, "sites": [["Na", "3e", 0.5, 0, 0], ["Na", "6i", 0.1726, 0.8274, 0.3205], ["O", "2d", "1/3", "2/3", 0.1602], ["Br", "1a", 0, 0, 0], ["Br", "2d", "1/3", "2/3", 0.6829]], "relaxed_in": "r²SCAN", "starting_structure": "a calculated one from the Alexandria database"}, "ground_state": {"method": "r²SCAN", "program": "dft", "energy_above_hull_meV_per_atom": 76, "magnetic_order": "none"}, "notes_on_the_results": {"notes": ["Every transition is moved up by 0.21 eV, which makes the least direct gap 1.53 eV, as in HSE06. The band gap in HSE06 is 0.98 eV, and without phonons nothing is absorbed between the two.", "The transition across r²SCAN's least direct gap, at A, is allowed: its Kane energy 2|p|²/m is 2.14 eV, as a mean over polarisations (0.00 across c and 6.4 along c).", "Up to 9 eV, the mean ε₂, smoothed by 0.1 eV, has peaks of 9.9 at 1.9 eV, 1.3 at 3.5 eV, 2.0 at 4.1 eV and 2.6 at 6.6 eV.", "Light of 589 nm lies above the direct gap, so the index there is the real part of a complex one, which we haven't tested and which can change fast with the wavelength. The mean index doesn't rise from 656 nm to 486, where it is 2.69 and 0.98, so it has no Abbe number.", "Sunlight (AM1.5G) offers 49.5 mA/cm² above the band gap of 0.98 eV, of which a film 500 nm thick on a mirror, with no reflection at its front, absorbs 28.0 by direct transitions. With only the radiative loss of a perfect absorber with that gap, a film's efficiency would be 17.4%. With so indirect a gap a real film also absorbs with a phonon's help, as silicon does, and could be far more efficient.", "The onsets share the error of HSE06's gap. In our tests on 27 semiconductors to which it gave under 1 eV, HSE06 missed the measured gap by 0.2 eV on average.", "The remaining notes are on the crystal's structure and ground state.", "At its size, the gap in r²SCAN is typically 20 to 40% too narrow, by our tests, and can be under half the real one."]}, "run_times": {"this_property": ["HSE06 single point with band energies (14 atoms, 4×4×4 k-mesh, bands at 4 k-points): 41 s on 16 vCPUs (Intel Xeon).", "r²SCAN single point with independent-particle optics (14 atoms, 135 k-points, 115 bands, k·p interpolation between the k-points): 78 s on 4 vCPUs (Intel Xeon).", "r²SCAN single point with independent-particle optics (14 atoms, 135 k-points, 1 k-point for the optics, 21 empty bands): 21 s on 4 vCPUs (Intel Xeon).", "Together these used 18 vCPU-minutes."]}}